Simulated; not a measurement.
{"material": "amorphous Zn₄₀Ga₃₀Sn₃₀ oxide", "nominal_atomic_percent": {"Ga": 12.24, "O": 59.18, "Sn": 12.24, "Zn": 16.33}, "how_its_cells_were_made": "The learned potential PET-MAD-S 1.6 cooled 6 melts of about 98 atoms (starting temperature 3000 to 3700 K) at 67 to 82 K/ps, with its pressure corrected to DFT's, to 45% of their starting temperature, and then to 300 K in a few ps. VASP, in r²SCAN+rVV10 without spin, then relaxed each glass's atoms and volume at 0 K. Springs kept the hot anions from pairing. So fast a quench leaves more disorder than a real glass has, and the composition may really crystallise or unmix.", "cell": "Number 6 of 6. One cell's values scatter about the glass's.", "atoms_in_the_cell": {"Ga": 12, "O": 58, "Sn": 12, "Zn": 16}, "structure": {"method": "A learned potential's quench, last relaxed in r²SCAN+rVV10 by our DFT code.", "cubic_cell_side_angstrom": 10.724, "positions_angstrom": {"Ga": [[6.42, 9.31, 1.78], [3.4, 3.55, 9.77], [2.9, 6.72, 10.15], [8.59, 6.46, 2.04], [8.96, 10.4, 4.57], [2.45, 8.74, 7.69], [3.86, 10.26, 3.78], [4.24, 9.27, 10.14], [10.28, 8.58, 2.37], [2.14, 9.31, 1.67], [3.49, 0.68, 8.49], [8.3, 7.34, 5.18]], "O": [[3.44, 4.23, 5.82], [8.7, 9.03, 5.85], [4.12, 9.51, 8.28], [4.64, 7.15, 9.57], [10.02, 1.68, 8.04], [0.57, 4.08, 7.19], [10.05, 9.27, 8.65], [5.31, 2.38, 1.9], [2.02, 5.88, 0.85], [7.9, 2.65, 0.33], [4.82, 0.82, 4.63], [1.03, 5.94, 5.15], [2.89, 0.13, 2.35], [0.65, 9.51, 0.66], [3.33, 7.33, 6.72], [2.62, 3.05, 0.63], [1.85, 7.95, 9.26], [9.66, 10.31, 2.87], [7.22, 7.56, 8.57], [9.81, 0.9, 10.52], [9.11, 6.31, 6.54], [4.79, 1.26, 7.24], [8.4, 4.0, 8.21], [10.31, 5.26, 2.35], [2.01, 1.97, 5.67], [2.8, 5.17, 9.01], [2.76, 2.41, 8.53], [7.4, 0.27, 7.82], [1.0, 8.55, 6.41], [3.62, 0.3, 10.34], [10.2, 0.41, 5.72], [1.27, 8.37, 3.07], [9.1, 7.54, 3.52], [6.0, 9.29, 10.7], [10.3, 6.46, 8.94], [2.25, 3.95, 3.13], [5.48, 3.3, 4.41], [3.41, 8.25, 0.83], [7.72, 4.8, 2.23], [10.46, 3.43, 4.83], [4.87, 5.12, 1.64], [3.64, 6.91, 3.88], [8.07, 4.14, 5.06], [6.97, 7.5, 1.59], [7.33, 0.5, 4.95], [1.76, 10.67, 8.02], [0.09, 3.88, 10.25], [7.16, 0.22, 2.04], [5.73, 8.78, 6.04], [2.79, 9.6, 5.06], [5.65, 5.42, 7.16], [9.56, 7.62, 0.95], [5.2, 9.2, 3.11], [7.13, 5.39, 10.25], [6.74, 6.58, 4.68], [8.21, 2.15, 3.16], [5.25, 3.47, 9.88], [10.43, 2.61, 2.05]], "Sn": [[6.33, 1.63, 3.53], [9.22, 3.85, 3.3], [9.46, 4.31, 6.42], [9.33, 2.7, 9.63], [9.25, 10.56, 7.42], [1.04, 4.1, 1.41], [6.35, 3.97, 0.87], [6.02, 10.65, 6.45], [6.47, 7.3, 10.37], [9.01, 1.13, 1.6], [2.09, 7.59, 4.94], [1.63, 4.03, 5.05]], "Zn": [[0.02, 7.9, 10.19], [3.63, 1.47, 1.14], [10.4, 7.62, 7.36], [0.58, 10.52, 9.69], [5.5, 7.48, 7.46], [4.19, 3.89, 3.02], [8.46, 6.09, 8.63], [6.23, 4.84, 5.32], [1.15, 2.15, 7.48], [4.02, 2.37, 5.83], [5.3, 7.74, 4.4], [3.47, 6.43, 2.08], [6.32, 4.38, 8.57], [0.84, 5.04, 8.86], [3.63, 5.49, 7.21], [1.4, 0.07, 5.69]]}}, "density": {"method": "The volume that VASP's r²SCAN+rVV10 gave after the learned potential's quench.", "known_error": "It was 4% from the measured density (root mean square) in 45 oxide glasses and dense films.", "g_per_cm3": 5.7}, "thermal_conductivity": {"method": "Calculated by the harmonic theory of Allen and Feldman, in r²SCAN+rVV10 without spin, by our plane-wave PAW DFT code. That relaxed the cell's atoms again at its volume, to 0.003 eV/Å, and found its force constants by perturbation theory, at 500 eV and Γ. They were interpolated to 4×4×4 wavevectors, with the long-ranged forces of the Born charges. A mode's diffusivity sums its couplings to the others by the heat flux, and we gave that sum's delta function a Gaussian's standard deviation of 1 meV, which is four spacings of the lower half of the modes. The modes have Bose–Einstein statistics, and the structure is frozen at every temperature. Anharmonicity, the long free paths of sound waves, any electrons' heat and a film's interfaces are left out.", "known_error": "It usually reads low, and it failed its check on films. For about 55 bulk oxide glasses at room temperature, it gave a median 0.8 of the measured value, and 0.65 to 1.1 for eight in ten. About a quarter of those were measured as diffusivities, which we multiplied by our own heat capacities. For 19 oxide and nitride films the median was 0.8 too, but that range was 0.5 to 1.6, and it predicted the changes between one laboratory's films no better than assuming none. In–Zn and In–Ga–Zn oxides read 0.45 to 0.75, and no oxide of Hf or Zr could be checked. Other temperatures are nearly unchecked, and the cold values can be much lower still, as Si₃N₄'s was at 100 K.", "at_300_k_w_per_m_k": 0.74, "along_x_y_and_z_at_300_k_w_per_m_k": [0.731, 0.736, 0.752], "by_temperature_w_per_m_k": {"100 K": 0.427, "150 K": 0.554, "200 K": 0.639, "250 K": 0.698, "300 K": 0.74, "400 K": 0.79, "500 K": 0.818, "600 K": 0.835}}, "dielectric_response": {"method": "Perturbation theory in r²SCAN+rVV10 by our DFT code, on a shifted 2×2×2 mesh, with the ions' part from the harmonic modes at Γ. One soft mode can dominate that part in a cell.", "known_error": "These weren't themselves checked against measurements. In 356 oxide cells both constants were a median 2% above those of a method in VASP, whose static constant erred by about 25% against measured oxides. That one was 1.6 to 1.8 times too high for five of nine films with much La or Zr, and only 0.4 to 0.6 of the four highest measured constants, those of Nb₂O₅, SrTa₂O₆, LaLuO₃ and a bismuth borate.", "electronic_dielectric_constant": 3.94, "static_dielectric_constant": 12.5, "mean_born_charges_e": {"Ga": 2.9, "O": -2.01, "Sn": 3.94, "Zn": 2.16}}, "run_times": ["r²SCAN+rVV10 relaxation, perturbation theory with a field and Allen–Feldman sums in our DFT code (98 atoms): 625 s on 16 vCPUs (AMD EPYC)."]}